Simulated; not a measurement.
{"formula": "CrOF3", "space_group": "P4_1", "property": "lattice thermal conductivity", "of": {"temperature_K": 300}, "method": {"name": "the phonons' Boltzmann equation with three-phonon, four-phonon and isotope scattering but none by spins, and wave-like tunnelling between branches, on forces from r²SCAN+U", "program": "The DFT code, phono3py 4.13 and FourPhonon 1.3, with our own scripts for the force constants", "known_error": "In our test of r²SCAN near 300 K on 44 crystals that are bonded in three dimensions, it lay typically 13% above single crystals' measured values and 50% above polycrystals', and one in ten was off by a factor of 2. None of those was a metal or a magnet, or held hydrogen."}, "notes": ["The crystal is taken as perfectly ordered, and any mixing of its elements on one kind of site, as in a solid solution, would usually lower the conductivity, and greatly if their masses differ widely.", "The conductivity is a mean over directions, for the perfect lattice as it is at 0 K, whether or not that survives to this temperature.", "The force constants were fitted to the forces in 70 randomly displaced supercells, with Born charges found by perturbation theory with PBEsol+U, on the crystal as relaxed in that, with a U of 2.8 eV on Cr.", "The forces are those of the ferromagnetic state that was calculated, at 0 K. Heat that the spins carry is left out, and so is their scattering of phonons. That scattering would lower the lattice's part, above all where the spins are disordered. In our test at 300 K, MnF₂, MnO and MnTe, and NiO and Fe₂O₃ with a U, came out at 0.7 to 1.4 times their measured conductivities, but Cr₂O₃ at 3.4 times.", "The strongest bonds set the cubic forces' share, which says little of a loosely held atom.", "The carriers' medians are weighted by the heat that each mode carries, and that of the free path needn't be the product of the other two. These medians follow whichever modes still carry the heat, so more scattering can raise them.", "Branches are counted from the lowest at each wavevector.", "The phonons' mesh has 405 wavevectors, and a listed mode's share of the heat is that of all its equivalent wavevectors together. The modes nearest Γ also stand for the longer waves that the mesh misses, so their shares, and those of the lowest frequencies, depend on the mesh. The four-phonon rates are sampled at random, so the lifetime and share of a mode that is scattered mostly that way can be far off.", "Tunnelling between branches is in the conductivity, and is left out of the shares of the heat and of the medians.", "The grains' walls are taken to scatter every phonon. The values by axis within one grain have the bulk crystal's tunnelling.", "An element's sites are numbered in the order in which the structure lists them.", "The heat capacity and the diffusivity too are the vibrations' alone.", "Wavevectors q are in the reciprocal axes of the conventional cell.", "The remaining notes are on the crystal's structure and ground state.", "In our tests on five chlorides and bromides, the gap in r²SCAN with a U was up to 1.5 eV too narrow. We have tested no fluoride, whose gap may be several eV too narrow.", "r²SCAN+U can choose the wrong magnetic order, or give one to a crystal that really has none."], "structure": {"cell": {"a": 5.152, "c": 8.871}, "sites": [["Cr", "4a", 0.0713, 0.3883, 0], ["O", "4a", 0.1827, 0.5792, 0.4143], ["F", "4a", 0.0651, 0.8183, 0.6621], ["F", "4a", 0.0771, 0.6489, 0.1241], ["F", "4a", 0.2944, 0.5554, 0.8768]], "relaxed_in": "r²SCAN+U (U = 1 eV on Cr)", "starting_structure": "a calculated one from the Materials Project"}, "values": {"conductivity_W_per_m_K": 1.4, "conductivity_by_axis_W_per_m_K": {"a": 1.4, "b": 1.4, "c": 1.4}, "isotopically_pure_conductivity_W_per_m_K": 1.4, "conductivity_in_100_nm_grains_W_per_m_K": 1.3, "conductivity_by_axis_within_one_100_nm_grain_W_per_m_K": {"a": 1.3, "b": 1.3, "c": 1.4}, "frequency_below_which_heat_is_carried_in_100_nm_grains_cm-1": {"50%": 60, "90%": 334}, "percent_of_heat_by_the_lowest_three_branches_in_100_nm_grains": 56, "lattice_thermal_diffusivity_mm2_per_s": 0.52, "isochoric_heat_capacity_MJ_per_m3_K": 2.7, "heat_carriers": {"median_free_path_nm": 5.7, "median_speed_km_per_s": 2.3, "median_lifetime_ps": 2.4, "percent_of_heat_capacity_that_carries_half_the_heat": 1.4}, "frequency_below_which_heat_is_carried_cm-1": {"50%": 57, "90%": 325}, "percent_of_heat_by_frequency_cm-1": {"0 to 50": 42, "50 to 100": 35, "100 to 150": 7, "150 to 200": 2, "200 to 250": 1, "250 to 300": 1, "300 to 350": 3, "350 to 400": 1, "400 to 450": 1, "450 to 500": 2, "over 500": 4}, "percent_of_heat_by_branch": {"1": 23, "2": 23, "3": 12, "4": 15, "5": 3, "6": 1, "7 to 60": 23}, "modes_that_carry_the_most_heat": [{"branch": 2, "at": "q = (1/9, 0, 0)", "equivalent_wavevectors": 4, "frequency_cm-1": 23, "speed_km_per_s": 4.1, "lifetime_ps": 8.1, "percent_of_heat": 4.1}, {"branch": 1, "at": "q = (1/9, 0, 0)", "equivalent_wavevectors": 4, "frequency_cm-1": 21, "speed_km_per_s": 3.0, "lifetime_ps": 12, "percent_of_heat": 3.2}, {"branch": 2, "at": "q = (1/9, 0, 1/5)", "equivalent_wavevectors": 8, "frequency_cm-1": 31, "speed_km_per_s": 2.8, "lifetime_ps": 6.5, "percent_of_heat": 2.6}, {"branch": 3, "at": "q = (1/9, 0, 0)", "equivalent_wavevectors": 4, "frequency_cm-1": 24, "speed_km_per_s": 4.2, "lifetime_ps": 4.8, "percent_of_heat": 2.6}, {"branch": 1, "at": "q = (1/9, 0, 1/5)", "equivalent_wavevectors": 8, "frequency_cm-1": 26, "speed_km_per_s": 2.8, "lifetime_ps": 6.1, "percent_of_heat": 2.5}, {"branch": 2, "at": "q = (1/9, 1/9, 1/5)", "equivalent_wavevectors": 8, "frequency_cm-1": 38, "speed_km_per_s": 2.9, "lifetime_ps": 6.3, "percent_of_heat": 2.5}, {"branch": 4, "at": "q = (1/9, 0, 1/5)", "equivalent_wavevectors": 8, "frequency_cm-1": 47, "speed_km_per_s": 3.7, "lifetime_ps": 3.5, "percent_of_heat": 2.5}, {"branch": 4, "at": "q = (1/9, 1/9, 1/5)", "equivalent_wavevectors": 8, "frequency_cm-1": 57, "speed_km_per_s": 3.8, "lifetime_ps": 3.2, "percent_of_heat": 2.2}], "heat_capacity_weighted_anharmonic_linewidth_percent_of_frequency": 3.7, "cubic_forces_at_classical_thermal_displacements_percent_of_harmonic": 17, "four_phonon_percent_of_heat_carrying_phonons_scattering": 19, "tunnelling_percent_of_conductivity": 25}, "ground_state": {"method": "r²SCAN+U", "program": "dft", "energy_above_hull_meV_per_atom": 165, "magnetic_order": "ferromagnetic"}, "notes_on_the_results": {"notes": ["The conductivity would be 19% higher without four-phonon scattering, and 1% lower in the relaxation-time approximation.", "Our own correction for the longest sound waves, which phono3py's mesh samples poorly, gives 9% of the conductivity.", "Tunnelling isn't calculated again for the mean values without four-phonon scattering, with one isotope of each element and in grains, but is held at 0.35 W/(m K).", "By the fitted force constants, the lowest optical mode at Γ is 24 cm⁻¹, moving the atoms mostly perpendicular to c, with 45% of its kinetic energy on F (33% on F2), 29% on O and 26% on Cr; and the lowest mode of the waves that double the cell, at Z, is 37 cm⁻¹, moving the atoms mostly perpendicular to c, with 43% of its kinetic energy on F (24% on F2), 36% on Cr and 21% on O. Under 40 cm⁻¹ the fit can be off by tens of cm⁻¹, and can hide a weak instability.", "A separate calculation of its harmonic spectrum, by frozen waves, found no imaginary mode at its own wavevectors."]}, "run_times": {"this_property": ["Drawing of randomly displaced supercells: 2 s on 4 vCPUs (AMD EPYC).", "r²SCAN+U single point, 74 runs (spin-polarised): from 21 s (80 atoms, 4 k-points) to 2.4 min (100 atoms, 2×2×2 k-mesh) on 16 vCPUs (AMD EPYC), summing to 57 min.", "PBEsol+U single point, 5 runs (20 atoms, spin-polarised): from 16 s (36 k-points, light settings) to 47 s (150 k-points) on 4 vCPUs (AMD EPYC), summing to 2.4 min.", "PBEsol+U search for the lowest filling of the orbitals, 2 runs (20 atoms, 18 k-points, spin-polarised, light settings): 11 to 42 s each on 4 vCPUs (AMD EPYC).", "PBEsol+U relaxation (20 atoms, 75 k-points, spin-polarised, 7 steps): 26 s on 16 vCPUs (AMD EPYC).", "PBEsol+U single point with band energies, 2 runs (20 atoms, 150 k-points, spin-polarised): 17 s (bands at 18 k-points) and 24 s (bands at 56 k-points) on 16 vCPUs (AMD EPYC).", "PBEsol+U DFPT permittivity and Born charges with their ground state (20 atoms, 75 k-points, 144-point k-mesh for the field's response in a reduced basis, spin-polarised): 2.9 min on 16 vCPUs (AMD EPYC).", "phono3py and FourPhonon, phonon Boltzmann transport with three-phonon scattering and randomly sampled four-phonon processes, after a fit of force constants to given forces (20 atoms, 405 three-phonon q-points): 3.7 min on 16 vCPUs (Intel Xeon).", "Together these used 17 vCPU-hours."]}}